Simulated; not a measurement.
{"formula": "ZnMnPa2O8", "space_group": "C2", "property": "relaxed structure and formation energy", "method": {"name": "r²SCAN", "program": "dft", "known_error": "On compounds of Pa to Cm in our tests, with or without rVV10, it missed over 50 measured formation enthalpies by 0.07 to 0.08 eV per atom and 147 volumes by 2.2% on average. Its competing phases and elements may have used any of our builds. Put on one zero, their energies agreed within 0.13 meV per atom in nine of ten, but about one magnetic run in fifty ended in another state."}, "notes": ["A learned potential took the relaxation's first steps, and DFT finished it. No distortion of lower symmetry was looked for, except any that an order of spins or orbitals brings, so the crystal may be unstable against one.", "The values with spin–orbit coupling rest on a further run, with no atom moved and the spins started along c. All the others leave it out. With Pa to Cm we haven't tested the coupling's effect on the formation energy against measurement, and it can differ much between functionals and between programs.", "The hull is built from a list of measured and predicted phases of these elements, in the same method. Most of those were relaxed by a learned potential and then loosely by DFT, which in a few left the potential's cell as it was.", "In our tests the cohesive energies of 22 transition metals missed by 0.4 eV per atom on average, and a compound carries its elements' errors in proportion.", "In our tests the cohesive energies of Th to Cm missed by up to 1 eV per atom.", "A label such as Pa1 counts that element's sites, in the structure's order.", "Our list of phases has no other structure of this formula, so none was compared.", "Few compounds of Pa have been made, so a missing competing phase is likelier than usual.", "Protactinium has no stable isotope, so this crystal is radioactive.", "Its gap is called direct or indirect in the zone of the magnetic cell, which is twice as large as the crystal's primitive cell and folds its bands.", "r²SCAN can choose the wrong magnetic order, or give one to a crystal that really has none."], "caution": "Some of these results are doubtful; see the notes after them.", "structure": {"cell": {"a": 6.723, "b": 10.866, "c": 5.009, "beta": 129.81}, "sites": [["Zn", "2a", 0, 0, 0], ["Mn", "2b", 0, 0.819, 0.5], ["Pa", "2a", 0, 0.5306, 0], ["Pa", "2b", 0, 0.2647, 0.5], ["O", "4c", 0.1518, 0.697, 0.4145], ["O", "4c", 0.1657, 0.11, 0.8812], ["O", "4c", 0.2341, 0.3569, 0.0227], ["O", "4c", 0.234, 0.9283, 0.4781]], "relaxed_in": "r²SCAN", "before_relaxation": {"source": "a calculated one from the Alexandria database", "space_group": "I-4", "cell": {"a": 5.236, "c": 10.964}, "sites": [["Zn", "2a", 0, 0, 0], ["Mn", "2c", 0, 0.5, 0.25], ["Pa", "2b", 0, 0, 0.5], ["Pa", "2d", 0, 0.5, 0.75], ["O", "8g", 0.1755, 0.2315, 0.3259], ["O", "8g", 0.1821, 0.7102, 0.9174]]}}, "values": {"formation_energy_eV_per_atom": -2.972, "energy_above_hull_meV_per_atom": 63, "cohesive_energy_eV_per_atom": 6.32, "band_gap_eV": 2.05, "gap_is_direct": false, "least_direct_gap_eV": 2.15, "density_g_per_cm3": 8.39, "volume_Å3_per_atom": 11.71, "magnetic_order": "antiferromagnetic", "kind_of_order_is_decided_in_this_method": true, "net_moment_μB_per_formula_unit": 0.0, "formation_energy_with_spin_orbit_eV_per_atom": -2.989, "band_gap_with_spin_orbit_eV": 2.0, "dimensions_of_bonding": 3, "is_polar": true, "nearest_neighbours_Å": {"Mn–O": 1.88, "Zn–O": 1.97, "Pa–O": 2.11}, "neighbours": {"Zn": "6 O (2 at 1.97, 2 at 2.00 and 2 at 2.43 Å)", "Mn": "6 O (2 at 1.88, 2 at 1.90 and 2 at 2.03 Å) [MnO₆ octahedron, angles 79 to 108°]", "Pa1 and Pa2": "8 O at 2.11 to 2.47 Å", "O1": "1 Mn at 1.88 Å and 2 Pa at 2.22 and 2.43 Å", "O2": "1 Zn at 1.97 Å and 2 Pa at 2.11 and 2.23 Å", "O3": "1 Mn at 1.90 Å, 2 Pa at 2.25 and 2.41 Å and 1 Zn at 2.43 Å", "O4": "1 Zn at 2.00 Å, 1 Mn at 2.03 Å (Zn–O–Mn 104°) and 2 Pa at 2.30 and 2.47 Å"}, "shortest_distances_of_other_pairs_Å": {"Zn–Mn": 3.18, "Zn–Pa": 3.38, "Mn–Pa": 3.41, "Pa–Pa": 3.64}, "lowest_mixture_of_other_formulas": [{"formula": "Pa2O5", "space_group": "R-3m", "share_of_atoms": 0.583, "formation_energy_eV_per_atom": -3.848, "structure_is_from": "our own calculations"}, {"formula": "Zn2Mn3O8", "space_group": "Pmn2_1", "share_of_atoms": 0.271, "formation_energy_eV_per_atom": -1.93, "structure_is_by_analogy": true}, {"formula": "Zn2MnO4", "space_group": "P4_322", "share_of_atoms": 0.146, "formation_energy_eV_per_atom": -1.834, "structure_is_by_analogy": true}], "energy_above_that_mixture_meV_per_atom": 63}, "notes_on_the_results": {"notes": ["The crystal's relaxation began in space group I-4 with 12 atoms in the primitive cell, and didn't keep that symmetry.", "Through its 6 O, Zn shares edges with 2 Mn and 4 Pa, and corners with 4 Pa. Through its 6 O, Mn shares edges with 2 Zn and 4 Pa, and corners with 4 Pa. Through its 8 O, each Pa shares edges with 2 Zn, 2 Mn and 4 Pa, and corners with 2 Zn and 2 Mn.", "The formation energy is relative to hcp Zn, antiferromagnetic δ-Mn (lower in r²SCAN than its usual form), tetragonal Pa and O₂ molecules.", "Without a U, the gap in r²SCAN of a compound with moments on an open d shell can be several times too narrow."]}, "run_times": {"relaxation_and_ground_state": ["The learned potential PET-OMat, first guess at the structure, which DFT may not use (12 atoms): 7 s on 4 vCPUs (Intel Xeon).", "r²SCAN single point, 11 runs: from 15 s (12 atoms, 200 k-points, light settings) to 83 s (24 atoms, 36 k-points, spin-polarised) on 4 vCPUs (Intel Xeon), summing to 6.1 min.", "r²SCAN single point, 14 runs (spin-polarised): from 15 s (24 atoms, 100 k-points, light settings) to 74 s (24 atoms, 128 k-points, light settings) on 16 vCPUs, summing to 8.0 min.", "r²SCAN relaxation, 6 runs (spin-polarised): from 16 s (12 atoms, 245 k-points, 6 steps) to 63 s (12 atoms, 128 k-points, 12 steps) on 16 vCPUs, summing to 3.5 min.", "r²SCAN single point with band energies, 4 runs (24 atoms, spin-polarised): from 21 s (3×3×3 k-mesh, bands at 13 k-points) to 79 s (144 k-points, bands at 31 k-points) on 16 vCPUs (Intel Xeon), summing to 3.5 min.", "r²SCAN+SOC single point with band energies (24 atoms, 3×3×3 k-mesh, bands at 13 k-points): 27 s on 16 vCPUs (Intel Xeon).", "Together these used 4.5 vCPU-hours."]}}